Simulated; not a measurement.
{"formula": "NaC3O3N3H3Cl", "space_group": "P6_3/mmc", "property": "refractive index and optical absorption", "method": {"name": "r²SCAN by independent particles, moved to HSE06's gap, without excitons, local fields, phonons or spin–orbit coupling", "program": "dft", "known_error": "In our tests on 54 crystals with direct gaps over 1.2 eV, it missed the refractive index measured below the gap by 3% on average, while Abbe numbers were about a quarter too high, and absorption near the edge was often only half the measured."}, "notes": ["Local fields, which are strong in a molecule or a molecular ion, would lower the index most along its bonds, and can halve the birefringence, though they hardly changed a carbonate's.", "The remaining notes are on the crystal's structure and ground state.", "The gap in r²SCAN is typically 20 to 30% too narrow, by our tests."], "structure": {"cell": {"a": 7.673, "c": 6.352}, "sites": [["Na", "2a", 0, 0, 0], ["C", "6h", 0.7718, 0.5436, 0.25], ["O", "6h", 0.8641, 0.7282, 0.25], ["N", "6h", 0.5663, 0.1326, 0.25], ["H", "6h", 0.4883, 0.9766, 0.25], ["Cl", "2c", "1/3", "2/3", 0.25]], "relaxed_in": "r²SCAN", "starting_structure": "a measured one from the Crystallography Open Database"}, "values": {"refractive_index_at_long_wavelengths": 1.64, "electronic_permittivity": 2.7, "refractive_index_at_589_nm": 1.66, "refractive_index_at_589_nm_by_polarisation": {"across c": 1.76, "along c": 1.46}, "birefringence_at_long_wavelengths": 0.285, "birefringence_at_589_nm": 0.304, "abbe_number": 42, "onset_of_direct_absorption_at_1_per_μm_eV": 5.77, "onset_above_band_gap_eV": 0.05, "onset_of_direct_absorption_at_10_per_μm_eV": 6.35, "direct_absorption_at_589_nm_per_μm": 0, "efficiency_of_an_ideal_solar_cell_0.5_μm_thick_by_direct_absorption_percent": 0.0}, "ground_state": {"method": "r²SCAN", "program": "dft", "energy_above_hull_meV_per_atom": 0, "magnetic_order": "none"}, "notes_on_the_results": {"notes": ["Every transition is moved up by 0.97 eV, which makes the least direct gap 5.75 eV, as in HSE06. The band gap in HSE06 is 5.72 eV, and without phonons nothing is absorbed between the two.", "The transition across r²SCAN's least direct gap, at K, is weak: its Kane energy 2|p|²/m is 0.32 eV, as a mean over polarisations (0.48 across c and 0.00 along c). That is summed over the 2 transitions within about 0.03 eV of the lowest. The first transition at that point whose mean Kane energy is 1 eV or more lies 1.17 eV higher.", "Some polarisation reaches 1 per μm at 5.76 eV, and at 6.12 eV all of them do, a spread of 0.36 eV. By axis, it is first reached at 5.76 eV across c and 6.12 eV along c.", "Up to 13 eV, the mean ε₂, smoothed, has peaks of 0.54 at 6.4 eV, 11 at 7.4 eV, 1.9 at 9.9 eV and 2.8 at 11.3 eV.", "The onsets share the error of HSE06's gap. In our tests on crystals other than halides to which it gave 4 to 6 eV, HSE06 missed 14 measured band gaps by 0.4 eV on average, nearly always too narrow, and 28 edges of absorption by as much, either way."]}, "run_times": {"this_property": ["HSE06 single point with band energies (28 atoms, 3×3×3 k-mesh, bands at 4 k-points): 19 s on 16 vCPUs (AMD EPYC).", "r²SCAN single point with independent-particle optics, 2 runs (28 atoms, 80 k-points): 15 s (1 k-point for the optics, 49 empty bands) and 5.4 min (75 empty bands) on 4 vCPUs (AMD EPYC).", "Together these used 28 vCPU-minutes."]}}